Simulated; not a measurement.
{"formula": "YAu2Ga2", "space_group": "I4/mmm", "property": "optical response and colour of a metal", "method": {"name": "r²SCAN", "program": "dft", "known_error": "In our tests on 21 metals, its reflectance near 633 nm missed the measured one by 4 percentage points in the median, but by 19 to 28 in copper, TiN and AuAl₂, and in an earlier test by 38 in VN."}, "notes": ["The spectrum is that of independent particles, without local fields or spin–orbit coupling. The free electrons' damping isn't calculated, but taken as 0.1 eV. The transitions between bands are smeared by 0.1 eV, and their lifetimes, which would smooth peaks and dips, are left out.", "A reflectance is a flat surface's at normal incidence, and the colour is that of its mirror reflection in daylight. They and ε are means over polarisations. The film is free-standing and has that mean ε, and the sunlight is AM1.5G. The sphere is far smaller than the wavelength, and a value for a range is a mean over photon energy.", "r²SCAN puts the filled d bands of Au too high, so any transitions from them begin too low, in a true metal by some tenths of an eV.", "The lowest plasmon is taken as the first energy at which ε₁ rises through zero with an ε₂ under 2, or under 5 if that zero is sharp. The strongest peak of energy loss can lie far higher. Over 8 eV ε₁ often grazes zero, so the plasmon can be many eV wide, and another zero could have counted. Its energy hasn't been tested against measurement."], "structure": {"cell": {"a": 4.39, "c": 10.156}, "sites": [["Y", "2a", 0, 0, 0], ["Au", "4d", 0, 0.5, 0.25], ["Ga", "4e", 0, 0, 0.3819]], "relaxed_in": "r²SCAN", "starting_structure": "a calculated one from the Open Quantum Materials Database"}, "values": {"unscreened_plasma_energy_of_free_electrons_eV": 6.12, "least_unscreened_plasma_energy_over_polarisations_eV": 5.74, "polarisation_of_plasmon_and_onset": "along c", "lowest_plasmon_eV": 13.56, "interband_onset_eV": null, "reflectance_percent": {"450 nm": 44, "550 nm": 54, "633 nm": 61, "650 nm": 62}, "permittivity_at_633_nm": {"ε1": -6.6, "ε2": 12}, "interband_ε2": {"0.5 eV": 45, "0.75 eV": 30, "1 eV": 26, "1.25 eV": 23, "1.5 eV": 18, "2 eV": 11, "3 eV": 11, "5 eV": 8.5}, "plasmonic_quality_−ε1/ε2_at_633_nm": 0.55, "colour_CIELAB": {"L*": 79, "a*": 4, "b*": 11, "C*": 11}, "sunlight_absorbed_by_an_opaque_piece_percent": 35, "daylight_through_a_10_nm_film_percent": 38, "width_of_hyperbolic_range_eV": 0.0, "absorption_of_a_small_sphere_in_water_um2_per_um3": {"400 to 700 nm": 23, "700 to 1350 nm": 4.5}, "mean_interband_ε2_from_800_to_2500_nm": 27}, "ground_state": {"method": "r²SCAN", "program": "dft", "energy_above_hull_meV_per_atom": 29, "magnetic_order": "none"}, "notes_on_the_results": {"notes": ["The free electrons' plasma energy is 6.12 eV (5.7 across c and 6.8 along c). The plasmon is given for light polarised along c, where the crystal conducts best. That polarisation's ε₁ first rises through zero at 2.99 eV, but with an ε₂ of 6.5 that is too damped to count as a plasmon. The lowest zero that is sharp, or has little loss, is the plasmon at 13.56 eV.", "Up to 8 eV, the mean ε₂ of the transitions between bands has a local peak of 12 at 2.9 eV. For light polarised along c, the ε₂ of the transitions between bands is already over 1 at 0.3 eV, the lowest energy that is looked at, so no onset is given. A clear window, in which it stays under 1 just above the plasmon, is looked for only where the plasmon lies under 5 eV.", "At 633 nm, by axis, ε is −4.5 + 14i across c and −11 + 8.1i along c. Depending on the polarisation, it reflects 55% across c and 72% along c, a contrast of 17 points.", "Between 0.5 and 5 eV, a small sphere of it in water absorbs with its most prominent peak at 2.39 eV, where its cross-section for each volume is 31 μm² per μm³ and ε is −3.8 + 4.6i for the polarisation that absorbs most. By 5 eV that cross-section has risen further, to 59. The sphere's plasmon needs ε₁ near −3.5 and a small ε₂.", "From 2.99 eV to 4.09 eV, ε₁ is negative for one polarisation and positive for another, and that is the widest of several such stretches. But to count as hyperbolic it has to be larger in size than ε₂ in both, and no such range is 0.05 eV wide. Within that stretch it comes nearest at 3.67 eV, where ε is −2.6 + 11i across c and 1.9 + 8.4i along c.", "The remaining notes are on the crystal's structure and ground state.", "The crystal lies 29 meV per atom above another structure of this formula, one from OQMD in space group P4/nmm."]}, "run_times": {"this_property": ["r²SCAN single point with independent-particle optics (5 atoms, 600 k-points, 73 bands, k·p interpolation between the k-points): 68 s on 4 vCPUs (Intel Xeon)."]}}